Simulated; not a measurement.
{"formula": "Rb2Tl2SnBr6", "space_group": "C2/m", "property": "Mössbauer parameters", "of": {"nucleus": "119Sn"}, "method": {"name": "r²SCAN+rVV10", "program": "dft", "known_error": "In our tests its isomer shifts missed 27 measured ones by 0.12 mm/s on average, and its splittings were typically a quarter off, and too large for tin(II)."}, "notes": ["The parameters are for atoms at rest. Velocities are for the γ ray of 23.87 keV. The splitting has the sign of eQVzz, for the excited level's tabulated quadrupole moment Q of −132 mb (Stone, IAEA, INDC(NDS)-0833, 2021).", "The isomer shift is against CaSnO₃ or SnO₂, from the density at the nucleus by a straight line that is fitted to the measured shifts of 27 sites. How well it ranks similar crystals hasn't been tested.", "Spin–orbit coupling is left out, which can move the gradients at and beside Tl and Sn. In our tests it moved some heavy elements' by next to nothing, and Bi's in Bi₂Se₃ by over half.", "The remaining notes are on the crystal's structure and ground state.", "Without spin–orbit coupling, the gap in r²SCAN+rVV10 of a halide of Tl or Pb is typically about 10% too narrow.", "With spin–orbit coupling a gap in r²SCAN+rVV10 is usually too narrow, so it needn't be nearer the real one than the gap without."], "values": {"sites": {"Sn": {"isomer_shift_mm_per_s": 4.21, "quadrupole_splitting_mm_per_s": -0.03, "Vzz_1e21_V_per_m2": 0.4, "asymmetry": 0.07, "Vzz_axis": "towards a neighbouring Br"}}}, "structure": {"cell": {"a": 8.532, "b": 13.721, "c": 7.676, "beta": 110.33}, "sites": [["Rb", "4g", 0, 0.3422, 0], ["Tl", "4h", 0, 0.1822, 0.5], ["Sn", "2a", 0, 0, 0], ["Br", "4i", 0.2024, 0, 0.7497], ["Br", "8j", 0.2277, 0.1524, 0.2352]], "relaxed_in": "r²SCAN+rVV10", "starting_structure": "a calculated one from the Alexandria database"}, "ground_state": {"method": "r²SCAN+rVV10", "program": "dft", "energy_above_hull_meV_per_atom": 59, "magnetic_order": "none"}, "notes_on_the_results": {"notes": ["By Löwdin's projections, Sn's valence shell holds 1.95 s and 1.45 p electrons, of which the p orbital along the axis of Vzz holds 0.48 electrons, and the two across it 0.48 each on average. These counts move charge from anions to cations, so they compare only between sites with like neighbours, and to about 0.03 electron. In our tests an imbalance of under 0.2 electron followed the gradient poorly. In a few test crystals an s electron was worth about +3.6 mm/s of shift, and a p electron −0.4."]}, "run_times": {"this_property": ["r²SCAN+rVV10 single point with electric field gradients (11 atoms, 96 k-points): 8 s on 16 vCPUs (Intel Xeon).", "r²SCAN+rVV10 single point (11 atoms, 96 k-points): 10 s on 16 vCPUs (Intel Xeon).", "Together these used 4.8 vCPU-minutes."]}}